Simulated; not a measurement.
{"formula": "MgAs2", "space_group": "I4_122", "property": "lattice thermal conductivity", "of": {"temperature_K": 600}, "method": {"name": "the phonons' Boltzmann equation with three-phonon, four-phonon and isotope scattering, and wave-like tunnelling between branches, on forces from r²SCAN", "program": "The DFT code, phono3py 4.13 and FourPhonon 1.3, with our own scripts for the force constants", "known_error": "In our test of r²SCAN near 300 K on 44 crystals that are bonded in three dimensions, it lay typically 13% above single crystals' measured values and 50% above polycrystals', and one in ten was off by a factor of 2."}, "notes": ["The conductivity is a mean over directions, for the perfect lattice as it is at 0 K, whether or not that survives to this temperature.", "The force constants were fitted to the forces in 156 randomly displaced supercells, with Born charges found by perturbation theory with r²SCAN.", "The strongest bonds set the cubic forces' share, which says little of a loosely held atom.", "The carriers' medians are weighted by the heat that each mode carries, and that of the free path needn't be the product of the other two. These medians follow whichever modes still carry the heat, so more scattering can raise them.", "Branches are counted from the lowest at each wavevector.", "The phonons' mesh has 2,106 wavevectors, and a listed mode's share of the heat is that of all its equivalent wavevectors together. The modes nearest Γ also stand for the longer waves that the mesh misses, so their shares, and those of the lowest frequencies, depend on the mesh.", "Tunnelling between branches is in the conductivity, and is left out of the shares of the heat and of the medians.", "The grains' walls are taken to scatter every phonon. The values by axis within one grain have the bulk crystal's tunnelling.", "Wavevectors q are in the reciprocal axes of the conventional cell.", "The remaining notes are on the crystal's structure and ground state.", "The gap in r²SCAN is typically 20 to 30% too narrow, by our tests."], "caution": "The crystal's structure or ground state is in some doubt; see the notes after the results.", "values": {"conductivity_W_per_m_K": 3.3, "conductivity_by_axis_W_per_m_K": {"a": 2.9, "b": 2.9, "c": 4.3}, "isotopically_pure_conductivity_W_per_m_K": 3.4, "conductivity_in_100_nm_grains_W_per_m_K": 2.4, "conductivity_by_axis_within_one_100_nm_grain_W_per_m_K": {"a": 1.9, "b": 1.9, "c": 3.2}, "frequency_below_which_heat_is_carried_in_100_nm_grains_cm-1": {"50%": 54, "90%": 143}, "percent_of_heat_by_the_lowest_three_branches_in_100_nm_grains": 74, "lattice_thermal_diffusivity_mm2_per_s": 2.0, "isochoric_heat_capacity_MJ_per_m3_K": 1.68, "heat_carriers": {"median_free_path_nm": 30, "median_speed_km_per_s": 2.1, "median_lifetime_ps": 13, "percent_of_heat_capacity_that_carries_half_the_heat": 1.4}, "frequency_below_which_heat_is_carried_cm-1": {"50%": 43, "90%": 123}, "percent_of_heat_by_frequency_cm-1": {"0 to 20": 17, "20 to 40": 28, "40 to 60": 25, "60 to 80": 11, "80 to 100": 5, "100 to 120": 4, "120 to 140": 3, "140 to 160": 2, "160 to 180": 1, "over 180": 4}, "percent_of_heat_by_branch": {"1": 33, "2": 26, "3": 22, "4": 4, "5": 2, "6": 3, "7 to 18": 10}, "modes_that_carry_the_most_heat": [{"branch": 3, "at": "q = (1/9, 0, 0)", "equivalent_wavevectors": 4, "frequency_cm-1": 17, "speed_km_per_s": 3.5, "lifetime_ps": 90, "percent_of_heat": 3.2}, {"branch": 1, "at": "q = (1/9, 0, 1/13)", "equivalent_wavevectors": 8, "frequency_cm-1": 16, "speed_km_per_s": 2.2, "lifetime_ps": 110, "percent_of_heat": 3.0}, {"branch": 2, "at": "q = (1/9, 0, 0)", "equivalent_wavevectors": 4, "frequency_cm-1": 13, "speed_km_per_s": 2.8, "lifetime_ps": 94, "percent_of_heat": 2.1}, {"branch": 2, "at": "q = (1/9, 1/9, 1/13)", "equivalent_wavevectors": 8, "frequency_cm-1": 22, "speed_km_per_s": 2.5, "lifetime_ps": 70, "percent_of_heat": 2.0}, {"branch": 1, "at": "q = (2/9, 1/9, 0)", "equivalent_wavevectors": 8, "frequency_cm-1": 19, "speed_km_per_s": 3.0, "lifetime_ps": 48, "percent_of_heat": 1.8}, {"branch": 3, "at": "q = (1/9, 0, 1/13)", "equivalent_wavevectors": 8, "frequency_cm-1": 32, "speed_km_per_s": 4.2, "lifetime_ps": 18, "percent_of_heat": 1.8}, {"branch": 3, "at": "q = (1/9, 1/9, 0)", "equivalent_wavevectors": 4, "frequency_cm-1": 29, "speed_km_per_s": 4.2, "lifetime_ps": 33, "percent_of_heat": 1.5}, {"branch": 2, "at": "q = (1/9, 0, 1/13)", "equivalent_wavevectors": 8, "frequency_cm-1": 19, "speed_km_per_s": 2.6, "lifetime_ps": 40, "percent_of_heat": 1.5}], "heat_capacity_weighted_anharmonic_linewidth_percent_of_frequency": 2.0, "cubic_forces_at_classical_thermal_displacements_percent_of_harmonic": 25, "four_phonon_percent_of_heat_carrying_phonons_scattering": 15, "tunnelling_percent_of_conductivity": 4}, "structure": {"cell": {"a": 7.945, "c": 4.602}, "sites": [["Mg", "4a", 0, 0, 0], ["As", "8f", 0.4432, 0.25, 0.125]], "relaxed_in": "r²SCAN", "starting_structure": "a calculated one from the Alexandria database"}, "ground_state": {"method": "r²SCAN", "program": "dft", "energy_above_hull_meV_per_atom": 46, "magnetic_order": "none"}, "notes_on_the_results": {"notes": ["The conductivity would be 18% higher without four-phonon scattering, and unchanged in the relaxation-time approximation.", "Our own correction for the longest sound waves, which phono3py's mesh samples poorly, gives 9% of the conductivity.", "Tunnelling isn't calculated again for the mean values without four-phonon scattering, with one isotope of each element and in grains, but is held at 0.14 W/(m K).", "By the fitted force constants, the lowest optical mode at Γ is 85 cm⁻¹, moving the atoms mostly perpendicular to c, with 88% of its kinetic energy on As and 12% on Mg; and the lowest mode of the waves that double the cell, at q = (1/2, 1/2, 0), is 37 cm⁻¹, moving the atoms mostly perpendicular to c, with 92% of its kinetic energy on As. Under 40 cm⁻¹ the fit can be off by tens of cm⁻¹, and can hide a weak instability.", "A separate calculation of its harmonic spectrum, by frozen waves, found no imaginary mode at its own wavevectors.", "The remaining notes are on the crystal's structure and ground state.", "Only estimates put some other structures of this formula higher, so one may still be lower. They rest on stored DFT results in the DFT code's r²SCAN+rVV10, shifted by a fit to the scale of the DFT code's r²SCAN. Only the shift depends on structures that a learned potential relaxed."]}, "run_times": {"this_property": ["Drawing of randomly displaced supercells: 1 s on 4 vCPUs (AMD EPYC).", "r²SCAN single point, 158 runs: from 9 s (18 atoms, 2×2×2 k-mesh) to 51 s (30 atoms, 12 k-points) on 4 vCPUs (AMD EPYC), summing to 62 min.", "r²SCAN single point, 2 runs (30 atoms, 3×3×3 k-mesh): 25 to 26 s each on 16 vCPUs (AMD EPYC).", "r²SCAN DFPT permittivity and Born charges with their ground state (6 atoms, 160 k-points, 640-point k-mesh for the density and further k-points of its own for the field's response): 70 s on 4 vCPUs (AMD EPYC).", "phono3py and FourPhonon, phonon Boltzmann transport with three-phonon scattering and randomly sampled four-phonon processes, after a fit of force constants to given forces (6 atoms, 2,106 three-phonon q-points): 2.8 min on 16 vCPUs (AMD EPYC).", "Together these used 5.2 vCPU-hours."]}}